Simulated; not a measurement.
{"formula": "Ti2Ir5Si", "space_group": "Pbam", "property": "optical response and colour of a metal", "method": {"name": "r²SCAN", "program": "dft", "known_error": "In our tests on 21 metals, its reflectance near 633 nm missed the measured one by 4 percentage points in the median, but by 19 to 28 in copper, TiN and AuAl₂, and in an earlier test by 38 in VN."}, "notes": ["The spectrum is that of independent particles, without local fields or spin–orbit coupling. The free electrons' damping isn't calculated, but taken as 0.1 eV. The transitions between bands are smeared by 0.1 eV, and their lifetimes, which would smooth peaks and dips, are left out.", "A reflectance is a flat surface's at normal incidence, and the colour is that of its mirror reflection in daylight. They and ε are means over polarisations. The film is free-standing and has that mean ε, and the sunlight is AM1.5G. The sphere is far smaller than the wavelength, and a value for a range is a mean over photon energy.", "The lowest plasmon is taken as the first energy at which ε₁ rises through zero with an ε₂ under 2, or under 5 if that zero is sharp."], "values": {"unscreened_plasma_energy_of_free_electrons_eV": 2.74, "least_unscreened_plasma_energy_over_polarisations_eV": 2.15, "polarisation_of_plasmon_and_onset": "along a", "lowest_plasmon_eV": null, "interband_onset_eV": null, "reflectance_percent": {"450 nm": 59, "550 nm": 56, "633 nm": 55, "650 nm": 55}, "permittivity_at_633_nm": {"ε1": 24, "ε2": 28}, "interband_ε2": {"0.5 eV": 26, "0.75 eV": 26, "1 eV": 25, "1.25 eV": 23, "1.5 eV": 27, "2 eV": 29, "3 eV": 34, "5 eV": 12}, "colour_CIELAB": {"L*": 80, "a*": 1, "b*": -3, "C*": 3}, "sunlight_absorbed_by_an_opaque_piece_percent": 44, "daylight_through_a_10_nm_film_percent": 12, "width_of_hyperbolic_range_eV": 0.0, "absorption_of_a_small_sphere_in_water_um2_per_um3": {"400 to 700 nm": 5.9, "700 to 1350 nm": 2.6}, "mean_interband_ε2_from_800_to_2500_nm": 26}, "structure": {"cell": {"a": 5.402, "b": 10.617, "c": 3.911}, "sites": [["Ti", "4g", 0.1817, 0.14, 0], ["Ir", "2b", 0, 0, 0.5], ["Ir", "4g", 0.185, 0.3939, 0], ["Ir", "4h", 0.0638, 0.746, 0.5], ["Si", "2d", 0, 0.5, 0.5]], "relaxed_in": "r²SCAN", "starting_structure": "a calculated one from the Alexandria database"}, "ground_state": {"method": "r²SCAN", "program": "dft", "energy_above_hull_meV_per_atom": 0, "magnetic_order": "none"}, "notes_on_the_results": {"notes": ["The free electrons' plasma energy is 2.74 eV (3.5 along a, 2.2 along b and 2.4 along c). The plasmon is given for light polarised along a, where the crystal conducts best. That polarisation's ε₁ first rises through zero at 0.58 eV, but with an ε₂ of 37 that is too damped to count as a plasmon. That polarisation has no plasmon up to 24 eV.", "Up to 8 eV, the mean ε₂ of the transitions between bands has a local peak of 36 at 2.7 eV. For light polarised along a, the ε₂ of the transitions between bands is already over 1 at 0.3 eV, the lowest energy that is looked at, so no onset is given.", "The absorption of a small sphere of it in water has no strong, clear peak between 0.5 and 5 eV, but rises to 42 μm² per μm³ by 5 eV. The sphere's plasmon needs ε₁ near −3.5 and a small ε₂.", "From 0.3 eV, the lowest energy that is looked at, to 0.57 eV, ε₁ is negative for one polarisation and positive for another, and that is the widest of several such stretches. But to count as hyperbolic it has to be larger in size than ε₂ in both, and no such range is 0.05 eV wide. Within that stretch it comes nearest at 0.37 eV, where ε is −45 + 59i along a, 23 + 31i along b and 6.6 + 31i along c."]}, "run_times": {"this_property": ["r²SCAN single point with independent-particle optics (16 atoms, 288 k-points, 144-point k-mesh for the optics, 254 bands, k·p interpolation between the k-points): 4.2 min on 4 vCPUs (AMD EPYC)."]}}